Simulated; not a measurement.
{"subject": "A step of wet etching: the Si–O bond of SiF₃–OSi(OH)₃, attacked in water by F⁻, with 1 further water molecule", "context": "The cluster is a free molecule that stands for one site of SiO₂, with no lattice to hold it. The etchant is met in ammonium fluoride and buffered HF. Clusters and etchants are crossed systematically, so this needn't be a workable etch, and one step's rate isn't a film's etch rate.", "cluster_smiles": "O[Si](O)(O)[O:2][Si:1](F)(F)F", "etchant_smiles": "[F-:3]", "numbered_atoms": "1 is the centre, 2 leaves it, and 3 or an atom like it attacks. Protons on N, O, S and halogens are free to move, so the names are of the starting forms.", "total_charge": -1, "method": {"search": "A learned potential (OrbMol-v2), with a correction for the solvent that we fitted to DFT, searched at random for the complexes, intermediates and saddles, with protons passing directly or by way of the other molecules. It kept only paths on which the named etchant breaks the named bond, though a water may bind the centre too, and which leave the cluster's other bonds whole. So an attack by another of the molecules, on another bond or on a capping group may be faster. Most of that search ran on a quicker network that we taught to copy the potential, which then refined the lowest. All structures are closed shells, so no path by way of radicals, or of the solid's own electrons and holes, was searched.", "structures_and_vibrations": "B3LYP-D4 in PySCF, in a C-PCM continuum of water with SMD's radii (but at least 2 Å for metals), then converged the lowest candidates, followed each saddle downhill to both its ends by relaxations in short steps, and gave the vibrations, by differences of its forces. Its basis is def2-SVP on H to F, and def2-TZVP on heavier atoms without the main groups' f functions, with diffuse functions on N, chalcogens and halogens. Every structure, vibration and energy here is from DFT or beyond. ", "energies": "Final energies are single points by PySCF, in the def2-TZVPD basis with density fitting, in SMD's continuum of water at 25 °C, with SMD18's radii for Br and I and at least 2 Å for each metal. Elements past Kr have def2's scalar-relativistic core potentials, and there is no other relativity, no spin–orbit coupling and no counterpoise correction. The second continuum is C-PCM, with 1.2 times the van der Waals radii (1.32 Å for H, and at least 2.4 Å for metals) and no surface tensions. The values in a vacuum are on the same structures. There most ions with two or more negative charges don't bind their last electrons, which only the basis holds in. CCSD(T) is a composite estimate of its basis limit in a vacuum, with ωB97M-V's solvation energy added: Hartree–Fock in quadruple zeta, MP2's correlation extrapolated from triple and quadruple zeta (both by PySCF), and Psi4's DLPNO-CCSD(T) less its local MP2 in triple zeta, with its normal cut-offs, but for a tight one on pairs and looser ones on triples. The bases are jun-cc-pV(n+d)Z for H, B to F and Al to Cl, cc-pwCVnZ for the d block, and aug-cc-pwCVnZ less its highest diffuse shell for the heavier p block, with core potentials from Cu on. The d block's outer cores and the heavier p block's d shells are correlated, and other cores are frozen. On 14 small reactions of ours, the local approximation was 0.014 eV (0.6% of their mean size) from canonical CCSD(T) on average, and at most 0.04 eV (3%), and bound every complex a little too weakly.", "charges_and_bond_orders": "Charges, Wiberg's bond orders (both in intrinsic atomic orbitals) and frontier levels are ωB97M-V's in SMD. Atoms are numbered by their lines in that point's own structure, and angles are in degrees.", "free_energies": "A free energy adds to each method's energy the zero-point and thermal terms of a rigid rotor and harmonic oscillator, with Grimme's free-rotor entropy for soft modes, at 1 mol/L. Each state is the lowest arrangement that was found for it, with no symmetry number or entropy of conformers, so values are for one bond. Changes of conformer and of hydrogen bonds, the moves of protons away from an intermediate's centre or within the reactants' and products' complexes, and a metal's uptake of water are all taken to be fast.", "barriers_and_rates": "The barrier is the largest rise in free energy along the path, from the separate reactants, their complex, or any intermediate that is reached before that rise's top. B3LYP-D4, with estimated thermal terms, judges which minima off the path are so reached. But where such a minimum seemed deep enough to raise the barrier, and its way in lay within about 30 kJ/mol of that top, ωB97M-V at 25 °C settles it for all methods. Every method's barrier is along the path that is lowest by ωB97M-V, which needn't be its own lowest. Rates are Eyring's, with no tunnelling or recrossing. The continuum is that of pure water at 25 °C at every temperature, which is a rough stand-in for a hot or concentrated bath, and its own entropy is counted in the energy. Bringing molecules together costs a gas's entropy here, so a barrier from the separate reactants probably grows too fast with temperature, by roughly 15 kJ/mol in 100 K, and these rates give no reliable activation energy."}, "known_errors": "These calculations missed their check against measurements, in every method. On 31 measured rates of molecules in water, ωB97M-V's barriers are 13 kJ/mol (17%) off on average, which is over a hundredfold in rate. It orders 49 of 53 clearly different pairs of molecules' rates rightly, but its differences are about as far off as the measured ones are large. Against 19 etch rates of Si, Ge and their compounds, each taken as one site's barrier, it's 27 kJ/mol (30%) off, and orders only 16 of 21 clear pairs rightly, so it doesn't predict selectivities. Its 22 activation energies are 30 kJ/mol (51%) too low on average. No molecule tested an oxidation, fluoride's attack on Si, or any bond of Si or Ge but Si–O, and nothing tested HfO₂, ZrO₂, a low-k film or any III–V compound but AlN. For Si–O bonds, ωB97M-V's barriers are 13 kJ/mol (19%) too high on average for four methylsiloxanes with H₃O⁺ and OH⁻, but 30 (30%) too low against six etch rates of silica. The continuum alone hydrates a small ion too weakly, so with few waters the separate reactants lie too high, by tens of kJ/mol where there are none, and the levels above them are too low. The barrier can still be much higher, with so little water to carry a proton or hydrate the group that leaves. In our own tests, three new searches in place of the one, with an earlier and less thorough way of following them up, moved 102 barriers by 4 kJ/mol (6%) on average, 13 of them by over 10, and by at most 26. Converging and vibrating the structures again in a triple-zeta basis on every atom moved 21 smaller cases' barriers by 1.2 kJ/mol (1.4%) on average, and by at most 4. The forces leave out the grid's response. Adding it, on a finer grid, moved 34 structures' free energies by 0.3 kJ/mol on average (0.4% of a typical barrier), and by at most 3.", "separate_reactants": {"about": "The zero of every level is the cluster alone at 1 mol/L, and the etchant together with its waters at 1 mol/L, each in the continuum.", "cluster": {"centre": "Si6", "centre's_charge": 2.16, "centre's_neighbours": [{"atoms": "Si6–O5", "group": "O(Si), which leaves", "length_ang": 1.58, "bond_order": 0.79, "charge": -1.03, "hydrogen_bonds_accepted": 0}, {"atoms": "Si6–F7", "group": "F", "length_ang": 1.584, "bond_order": 0.66, "charge": -0.57, "hydrogen_bonds_accepted": 0, "angle_from_the_leaving_atom": 112}, {"atoms": "Si6–F8", "group": "F", "length_ang": 1.582, "bond_order": 0.67, "charge": -0.57, "hydrogen_bonds_accepted": 0, "angle_from_the_leaving_atom": 111}, {"atoms": "Si6–F9", "group": "F", "length_ang": 1.584, "bond_order": 0.66, "charge": -0.57, "hydrogen_bonds_accepted": 0, "angle_from_the_leaving_atom": 112}], "highest_filled_eV": -11.769, "lowest_empty_eV": 0.443, "imaginary_modes_counted_as_real_per_cm": ["36i"]}, "etchant_with_its_waters": {"molecules": "F⁻ + H₂O", "highest_filled_eV": -10.599}}, "mechanism": "associative: the centre takes a new group, and the bond breaks afterwards", "lowest_path_found": [{"point": "the reactants' complex", "molecules": "Si₂H₃O₄F₃ + F⁻ + H₂O", "free_energy_at_25_C_kJ_per_mol": {"ωB97M-V": -19.3, "PBE0-D3(BJ)": -21.5, "r²SCAN-D4": -29.0, "LC-ωPBE-D3(BJ)": -14.9, "CCSD(T)": -17.5, "ωB97M-V in C-PCM": -21.5}, "energy_without_thermal_terms_by_ωB97M-V_kJ_per_mol": -73.0, "centre": "Si6", "centre's_charge": 2.14, "centre's_neighbours": [{"atoms": "Si6–O5", "group": "O(Si), which leaves", "length_ang": 1.577, "bond_order": 0.81, "charge": -1.03, "hydrogen_bonds_accepted": 0}, {"atoms": "Si6–F7", "group": "F", "length_ang": 1.585, "bond_order": 0.66, "charge": -0.57, "hydrogen_bonds_accepted": 0, "angle_from_the_leaving_atom": 114}, {"atoms": "Si6–F8", "group": "F", "length_ang": 1.585, "bond_order": 0.66, "charge": -0.57, "hydrogen_bonds_accepted": 0, "angle_from_the_leaving_atom": 114}, {"atoms": "Si6–F9", "group": "F", "length_ang": 1.588, "bond_order": 0.65, "charge": -0.57, "hydrogen_bonds_accepted": 0, "angle_from_the_leaving_atom": 110}]}, {"point": "saddle 1", "what": "Between the two ends of its descents, Si6–F10 forms.", "unstable_mode_per_cm": "61i", "that_mode_mostly_changes": ["Si6–F10"], "free_energy_at_25_C_kJ_per_mol": {"ωB97M-V": -18.4, "PBE0-D3(BJ)": -17.4, "r²SCAN-D4": -27.4, "LC-ωPBE-D3(BJ)": -11.3, "CCSD(T)": -15.1, "ωB97M-V in C-PCM": -20.1}, "energy_without_thermal_terms_by_ωB97M-V_kJ_per_mol": -75.5, "centre": "Si6", "centre's_charge": 2.12, "centre's_neighbours": [{"atoms": "Si6–O5", "group": "O(Si), which leaves", "length_ang": 1.582, "bond_order": 0.8, "charge": -1.02, "hydrogen_bonds_accepted": 0}, {"atoms": "Si6–F7", "group": "F", "length_ang": 1.586, "bond_order": 0.66, "charge": -0.57, "hydrogen_bonds_accepted": 0, "angle_from_the_leaving_atom": 115}, {"atoms": "Si6–F8", "group": "F", "length_ang": 1.585, "bond_order": 0.66, "charge": -0.57, "hydrogen_bonds_accepted": 0, "angle_from_the_leaving_atom": 116}, {"atoms": "Si6–F9", "group": "F", "length_ang": 1.597, "bond_order": 0.64, "charge": -0.58, "hydrogen_bonds_accepted": 0, "angle_from_the_leaving_atom": 107}, {"atoms": "Si6–F10", "group": "F", "length_ang": 2.842, "bond_order": 0.07, "charge": -0.72, "hydrogen_bonds_accepted": 2, "angle_from_the_leaving_atom": 79}]}, {"point": "intermediate 1", "what": "an adduct", "molecules": "Si₂H₃O₄F₄⁻ + H₂O", "free_energy_at_25_C_kJ_per_mol": {"ωB97M-V": -76.8, "PBE0-D3(BJ)": -71.2, "r²SCAN-D4": -78.8, "LC-ωPBE-D3(BJ)": -69.3, "CCSD(T)": -75.6, "ωB97M-V in C-PCM": -77.3}, "energy_without_thermal_terms_by_ωB97M-V_kJ_per_mol": -132.1, "centre": "Si6", "centre's_charge": 2.06, "centre's_neighbours": [{"atoms": "Si6–O5", "group": "O(Si), which leaves", "length_ang": 1.645, "bond_order": 0.68, "charge": -1.03, "hydrogen_bonds_accepted": 0}, {"atoms": "Si6–F7", "group": "F", "length_ang": 1.636, "bond_order": 0.6, "charge": -0.6, "hydrogen_bonds_accepted": 0, "angle_from_the_leaving_atom": 120}, {"atoms": "Si6–F8", "group": "F", "length_ang": 1.684, "bond_order": 0.53, "charge": -0.65, "hydrogen_bonds_accepted": 0, "angle_from_the_leaving_atom": 92}, {"atoms": "Si6–F9", "group": "F", "length_ang": 1.637, "bond_order": 0.6, "charge": -0.6, "hydrogen_bonds_accepted": 0, "angle_from_the_leaving_atom": 120}, {"atoms": "Si6–F10", "group": "F", "length_ang": 1.721, "bond_order": 0.49, "charge": -0.62, "hydrogen_bonds_accepted": 1, "angle_from_the_leaving_atom": 93}]}, {"point": "saddle 2", "what": "Between the two ends of its descents, Si6–O11 forms.", "unstable_mode_per_cm": "68i", "that_mode_mostly_changes": ["Si6–O11"], "free_energy_at_25_C_kJ_per_mol": {"ωB97M-V": -56.7, "PBE0-D3(BJ)": -44.8, "r²SCAN-D4": -55.8, "LC-ωPBE-D3(BJ)": -46.5, "CCSD(T)": -51.4, "ωB97M-V in C-PCM": -56.0}, "energy_without_thermal_terms_by_ωB97M-V_kJ_per_mol": -114.0, "centre": "Si6", "centre's_charge": 2.03, "centre's_neighbours": [{"atoms": "Si6–O5", "group": "O(Si), which leaves", "length_ang": 1.685, "bond_order": 0.64, "charge": -1.03, "hydrogen_bonds_accepted": 0}, {"atoms": "Si6–F7", "group": "F", "length_ang": 1.692, "bond_order": 0.52, "charge": -0.63, "hydrogen_bonds_accepted": 0, "angle_from_the_leaving_atom": 90}, {"atoms": "Si6–F8", "group": "F", "length_ang": 1.635, "bond_order": 0.58, "charge": -0.61, "hydrogen_bonds_accepted": 0, "angle_from_the_leaving_atom": 105}, {"atoms": "Si6–F9", "group": "F", "length_ang": 1.677, "bond_order": 0.54, "charge": -0.64, "hydrogen_bonds_accepted": 0, "angle_from_the_leaving_atom": 89}, {"atoms": "Si6–F10", "group": "F", "length_ang": 1.663, "bond_order": 0.57, "charge": -0.62, "hydrogen_bonds_accepted": 0, "angle_from_the_leaving_atom": 153}, {"atoms": "Si6–O11", "group": "OH₂", "length_ang": 2.784, "bond_order": 0.08, "charge": -0.73, "hydrogen_bonds_accepted": 1, "angle_from_the_leaving_atom": 78}]}, {"point": "intermediate 2", "what": "an adduct", "molecules": "Si₂H₅O₅F₄⁻", "free_energy_at_25_C_kJ_per_mol": {"ωB97M-V": -66.6, "PBE0-D3(BJ)": -52.6, "r²SCAN-D4": -65.4, "LC-ωPBE-D3(BJ)": -57.5, "CCSD(T)": -58.7, "ωB97M-V in C-PCM": -65.4}, "energy_without_thermal_terms_by_ωB97M-V_kJ_per_mol": -131.5, "centre": "Si6", "centre's_charge": 1.99, "centre's_neighbours": [{"atoms": "Si6–O5", "group": "O(Si), which leaves", "length_ang": 1.733, "bond_order": 0.56, "charge": -1.05, "hydrogen_bonds_accepted": 0}, {"atoms": "Si6–F7", "group": "F", "length_ang": 1.692, "bond_order": 0.52, "charge": -0.65, "hydrogen_bonds_accepted": 0, "angle_from_the_leaving_atom": 170}, {"atoms": "Si6–F8", "group": "F", "length_ang": 1.712, "bond_order": 0.49, "charge": -0.64, "hydrogen_bonds_accepted": 0, "angle_from_the_leaving_atom": 90}, {"atoms": "Si6–F9", "group": "F", "length_ang": 1.672, "bond_order": 0.54, "charge": -0.64, "hydrogen_bonds_accepted": 0, "angle_from_the_leaving_atom": 96}, {"atoms": "Si6–F10", "group": "F", "length_ang": 1.684, "bond_order": 0.52, "charge": -0.65, "hydrogen_bonds_accepted": 0, "angle_from_the_leaving_atom": 90}, {"atoms": "Si6–O11", "group": "OH₂", "length_ang": 2.002, "bond_order": 0.33, "charge": -0.69, "hydrogen_bonds_accepted": 0, "angle_from_the_leaving_atom": 86}]}, {"point": "saddle 3", "what": "Between the two ends of its descents, Si6–O5 breaks and H16 moves from O11 to O5.", "unstable_mode_per_cm": "1224i", "that_mode_mostly_changes": ["O11–H16", "O5–H16"], "free_energy_at_25_C_kJ_per_mol": {"ωB97M-V": -6.4, "PBE0-D3(BJ)": 0.5, "r²SCAN-D4": -14.5, "LC-ωPBE-D3(BJ)": -0.6, "CCSD(T)": 5.4, "ωB97M-V in C-PCM": -6.9}, "energy_without_thermal_terms_by_ωB97M-V_kJ_per_mol": -60.8, "centre": "Si6", "centre's_charge": 2.0, "centre's_neighbours": [{"atoms": "Si6–O5", "group": "OH(Si), which leaves", "length_ang": 1.957, "bond_order": 0.35, "charge": -0.95, "hydrogen_bonds_accepted": 0}, {"atoms": "Si6–F7", "group": "F", "length_ang": 1.69, "bond_order": 0.51, "charge": -0.63, "hydrogen_bonds_accepted": 0, "angle_from_the_leaving_atom": 87}, {"atoms": "Si6–F8", "group": "F", "length_ang": 1.677, "bond_order": 0.53, "charge": -0.64, "hydrogen_bonds_accepted": 0, "angle_from_the_leaving_atom": 88}, {"atoms": "Si6–F9", "group": "F", "length_ang": 1.68, "bond_order": 0.53, "charge": -0.61, "hydrogen_bonds_accepted": 1, "angle_from_the_leaving_atom": 92}, {"atoms": "Si6–F10", "group": "F", "length_ang": 1.656, "bond_order": 0.56, "charge": -0.62, "hydrogen_bonds_accepted": 0, "angle_from_the_leaving_atom": 170}, {"atoms": "Si6–O11", "group": "OH", "length_ang": 1.833, "bond_order": 0.46, "charge": -0.83, "hydrogen_bonds_accepted": 1, "angle_from_the_leaving_atom": 73}], "other_changing_bonds": [{"atoms": "O5–H16", "length_ang": 1.185, "bond_order": 0.43}, {"atoms": "O11–H16", "length_ang": 1.262, "bond_order": 0.37}]}, {"point": "the products' complex", "molecules": "SiHOF₄⁻ + SiH₄O₄", "free_energy_at_25_C_kJ_per_mol": {"ωB97M-V": -69.3, "PBE0-D3(BJ)": -64.3, "r²SCAN-D4": -71.9, "LC-ωPBE-D3(BJ)": -61.8, "CCSD(T)": -68.1, "ωB97M-V in C-PCM": -70.0}, "energy_without_thermal_terms_by_ωB97M-V_kJ_per_mol": -127.1, "centre": "Si6", "centre's_charge": 2.06, "centre's_neighbours": [{"atoms": "Si6–O5", "group": "OH(Si), which leaves", "length_ang": 4.355, "bond_order": 0, "charge": -0.92, "hydrogen_bonds_accepted": 0}, {"atoms": "Si6–F7", "group": "F", "length_ang": 1.688, "bond_order": 0.53, "charge": -0.65, "hydrogen_bonds_accepted": 0}, {"atoms": "Si6–F8", "group": "F", "length_ang": 1.632, "bond_order": 0.6, "charge": -0.6, "hydrogen_bonds_accepted": 0}, {"atoms": "Si6–F9", "group": "F", "length_ang": 1.633, "bond_order": 0.6, "charge": -0.6, "hydrogen_bonds_accepted": 0}, {"atoms": "Si6–F10", "group": "F", "length_ang": 1.707, "bond_order": 0.49, "charge": -0.62, "hydrogen_bonds_accepted": 1}, {"atoms": "Si6–O11", "group": "OH", "length_ang": 1.667, "bond_order": 0.69, "charge": -0.88, "hydrogen_bonds_accepted": 1}]}], "barrier": {"at_25_C_kJ_per_mol": {"ωB97M-V": 70.4, "PBE0-D3(BJ)": 71.7, "r²SCAN-D4": 64.3, "LC-ωPBE-D3(BJ)": 68.8, "CCSD(T)": 81.0, "ωB97M-V in C-PCM": 70.4}, "range_over_the_methods_kJ_per_mol": 16.7, "that_range_as_percent_of_ωB97M-V's_barrier": 24, "by_ωB97M-V_it_runs": "from intermediate 1 to saddle 3", "its_parts_by_ωB97M-V_kJ_per_mol": {"energy_in_a_vacuum": 57.0, "the_continuum": 14.3, "zero_point_energy": -7.5, "thermal_enthalpy": -4.6, "minus_T_times_entropy": 11.2}, "the_same_rise_by_the_structures'_B3LYP-D4_kJ_per_mol": 85.4}, "rates": [{"celsius": 25, "barrier_by_ωB97M-V_kJ_per_mol": 70.4, "log10_of_the_rate_per_second_with_1_mol_per_L_of_etchant": {"ωB97M-V": 0.5, "PBE0-D3(BJ)": 0.2, "r²SCAN-D4": 1.5, "LC-ωPBE-D3(BJ)": 0.7, "CCSD(T)": -1.4, "ωB97M-V in C-PCM": 0.5}, "log10_of_the_dilute_rate_constant_from_the_separate_reactants_by_ωB97M-V_L_per_mol_s": "so high that the reactants' meeting would limit it"}, {"celsius": 80, "barrier_by_ωB97M-V_kJ_per_mol": 72.0, "log10_of_the_rate_per_second_with_1_mol_per_L_of_etchant": {"ωB97M-V": 2.2, "PBE0-D3(BJ)": 2.0, "r²SCAN-D4": 3.1, "LC-ωPBE-D3(BJ)": 2.5, "CCSD(T)": 0.6, "ωB97M-V in C-PCM": 2.2}}], "net_reaction": {"about": "That bond's reaction with the neutral reagent, between separate molecules in the continuum with no explicit water, each at 1 mol/L but for water, which is pure. Against eight measured equilibria, ωB97M-V's net reactions are 28 kJ/mol (109%) too favourable for the four in which HF replaces a borate's OH, and 6 (47%) off on average for the rest. Against the NBS tables (Wagman et al., J. Phys. Chem. Ref. Data 11, Suppl. 2, 1982), ωB97M-V in SMD hydrates a lone HF 14 kJ/mol (43%) too weakly, and a water 4 kJ/mol (16%) too strongly, which by itself makes the side with HF too high.", "smiles": "F + O[Si](O)(O)O[Si](F)(F)F >> F[Si](F)(F)F + O[Si](O)(O)O", "free_energy_at_25_C_kJ_per_mol": {"ωB97M-V": -12.5, "PBE0-D3(BJ)": -11.0, "r²SCAN-D4": -15.7, "LC-ωPBE-D3(BJ)": -8.5, "CCSD(T)": -12.9, "ωB97M-V in C-PCM": -8.7}, "energy_without_thermal_terms_by_ωB97M-V_kJ_per_mol": -4.9}, "other_saddles_or_held_points": {"about": "These are the structures' own B3LYP-D4 energies, with no thermal terms, above the reactants' complex. None is on the paths above.", "list": [{"between": ["the reactants' complex", "an adduct"], "is_a_saddle": true, "energy_kJ_per_mol": 5.1, "changing_bonds_ang": ["Si–O 2.47"]}, {"between": ["the products' complex", "a side reaction's product"], "is_a_saddle": true, "energy_kJ_per_mol": 35.2, "changing_bonds_ang": ["Si–F 2.58"]}, {"between": ["an adduct", "an adduct"], "is_a_saddle": true, "energy_kJ_per_mol": 51.8, "changing_bonds_ang": ["O–H 1.24", "F–H 1.10", "F–H 2.65"]}, {"between": ["the products' complex", "an adduct"], "is_a_saddle": true, "energy_kJ_per_mol": 57.4, "changing_bonds_ang": ["O–H 1.21", "O–Si 2.20", "F–H 1.14"]}, {"between": ["the products' complex", "an adduct"], "is_a_saddle": true, "energy_kJ_per_mol": 62.4, "changing_bonds_ang": ["O–Si 1.86", "O–H 1.17", "Si–F 2.18", "F–H 1.19"]}]}, "starts_in_the_search": 11457, "series": ["Si–OSi(OH)₃, with OH or F on the centre, in which what changes is the number of F groups on the centre", "SiF–OSi(OH)₃, with F or OSi(OH)₃ on the centre, in which what changes is the number of OSi(OH)₃ groups on the centre", "SiF₃ bound to another Si through O, in which what changes is the group that leaves", "SiF₃ bound to a glass's dopant through O, in which what changes is the group that leaves", "MF₃–OM(OH)₃, in which what changes is the element M", "MF₃–OSi(OH)₃, in which what changes is the element M", "SiF₃–OSi(OH)₃ with each etchant"], "structures_ang": {"the separate cluster": ["O -0.281 1.280 1.276", "Si -0.908 -0.029 0.536", "O -2.305 0.234 -0.246", "O -1.263 -1.268 1.523", "O 0.275 -0.456 -0.522", "Si 1.671 -0.263 -1.237", "F 1.926 1.240 -1.670", "F 1.758 -1.148 -2.545", "F 2.882 -0.685 -0.307", "H -0.795 1.749 1.951", "H -2.367 0.950 -0.896", "H -0.592 -1.604 2.136"], "the reactants' complex": ["O 1.010 1.769 0.071", "Si -0.547 1.351 -0.025", "O -1.227 0.884 1.378", "O -1.359 2.622 -0.637", "O -0.670 0.066 -1.077", "Si -0.027 -1.190 -1.782", "F 0.135 -2.441 -0.821", "F 1.390 -0.904 -2.432", "F -0.958 -1.679 -2.971", "F 2.155 -0.342 0.635", "O 0.379 -1.046 2.339", "H 1.597 0.952 0.300", "H -0.747 0.136 1.834", "H -2.328 2.619 -0.626", "H 0.073 -1.940 2.124", "H 1.125 -0.855 1.691"], "saddle 1": ["O -1.252 -1.587 0.023", "Si -0.297 -0.891 1.137", "O -0.768 -1.248 2.653", "O 1.265 -1.332 1.069", "O -0.388 0.750 0.895", "Si -0.612 1.959 -0.101", "F -1.975 1.934 -0.911", "F 0.594 2.269 -1.082", "F -0.725 3.285 0.783", "F -0.437 -0.232 -1.902", "O 2.012 -0.845 -1.471", "H -1.058 -1.144 -0.874", "H -1.694 -1.118 2.906", "H 1.689 -1.187 0.177", "H 2.563 -0.054 -1.566", "H 1.084 -0.559 -1.737"], "intermediate 1": ["O -1.783 0.059 -1.176", "Si -0.322 0.809 -1.095", "O -0.316 2.216 -1.935", "O 0.878 -0.033 -1.798", "O -0.079 1.093 0.483", "Si -0.063 0.439 1.993", "F -1.471 0.134 2.767", "F -0.003 1.955 2.722", "F 1.367 0.061 2.693", "F -0.121 -1.171 1.386", "O 1.595 -2.249 -0.431", "H -2.119 -0.195 -2.048", "H -0.988 2.881 -1.722", "H 1.166 -0.883 -1.375", "H 1.013 -2.035 0.328", "H 1.246 -3.079 -0.792"], "saddle 2": ["O 0.928 -2.460 -1.286", "Si 1.016 -0.932 -0.693", "O 2.578 -0.742 -0.216", "O 0.663 0.189 -1.836", "O -0.072 -0.879 0.502", "Si -0.609 0.270 1.611", "F 0.686 1.277 1.193", "F -0.008 -0.219 3.051", "F -2.069 -0.547 1.713", "F -1.434 1.652 2.030", "O -1.607 1.255 -0.794", "H 1.535 -2.713 -1.998", "H 2.825 0.136 0.110", "H -0.173 0.678 -1.649", "H -1.809 2.200 -0.717", "H -2.451 0.834 -1.020"], "intermediate 2": ["O 0.119 -1.812 1.703", "Si -0.882 -0.754 0.948", "O -2.184 -0.749 1.940", "O -1.288 -1.277 -0.574", "O -0.265 0.705 0.699", "Si 1.103 1.272 -0.202", "F 2.302 1.719 -1.310", "F 1.804 -0.289 -0.140", "F 1.969 1.806 1.125", "F 0.345 2.756 -0.444", "O 0.135 0.636 -1.835", "H 1.032 -1.788 1.371", "H -2.975 -0.263 1.664", "H -1.529 -2.202 -0.733", "H 0.734 0.401 -2.563", "H -0.421 -0.161 -1.648"], "saddle 3": ["O -1.819 -0.771 1.482", "Si -0.448 0.118 1.563", "O 0.149 -0.286 3.026", "O -0.703 1.734 1.497", "O 0.567 -0.248 0.325", "Si 0.347 0.206 -1.565", "F -1.301 -0.099 -1.347", "F 2.006 0.446 -1.632", "F 0.097 1.827 -1.204", "F 0.184 0.314 -3.210", "O 0.614 -1.605 -1.476", "H -2.217 -0.824 0.598", "H 0.897 0.219 3.379", "H -0.530 2.138 0.627", "H 1.480 -1.897 -1.803", "H 0.676 -1.272 -0.260"], "the products' complex": ["O 0.100 1.621 0.759", "Si 1.554 1.109 0.228", "O 2.641 2.312 0.439", "O 1.524 0.677 -1.348", "O 2.100 -0.194 1.063", "Si -1.702 -1.564 -0.559", "F -2.574 -2.504 0.539", "F -2.772 -1.932 -1.735", "F -0.409 -2.546 -0.389", "F -0.820 -0.638 -1.690", "O -1.869 -0.197 0.381", "H -0.666 1.007 0.633", "H 2.447 3.187 0.071", "H 0.737 0.164 -1.627", "H -2.363 -0.336 1.204", "H 2.073 -0.165 2.031"]}, "run_times": ["search by a learned potential (OrbMol-v2) plus a model of solvation, 2 runs (12 to 16 atoms): 83 to 991 s each on 16 vCPUs (AMD EPYC, Intel Xeon).", "convergence of saddles, with the descents to their ends, by B3LYP-D4 in C-PCM water, in PySCF, 10 runs (16 atoms): 154 to 878 s each on 8 vCPUs (AMD EPYC, Intel Xeon).", "relaxation of the lowest candidates by B3LYP-D4 in C-PCM water, in PySCF, 4 runs (16 atoms): 216 to 230 s each on 8 vCPUs (AMD EPYC, Intel Xeon).", "vibrations by B3LYP-D4 in C-PCM water, in PySCF, 8 runs (12 to 16 atoms): 113 to 395 s each on 16 vCPUs (AMD EPYC, Intel Xeon).", "def2-TZVPD single points in PySCF, in four functionals in SMD water, and in ωB97M-V also in C-PCM and a vacuum, 15 runs (2 to 16 atoms): 11 to 509 s each on 4 vCPUs (AMD EPYC, Intel Xeon).", "relaxation of the lowest candidates by B3LYP-D4 in C-PCM water, in PySCF, 5 runs (2 to 12 atoms): 12 to 435 s each on 4 vCPUs (AMD EPYC, Intel Xeon).", "search by a learned potential (OrbMol-v2) plus a model of solvation, 4 runs (2 to 9 atoms): 11 to 208 s each on 4 vCPUs (AMD EPYC, Intel Xeon).", "vibrations by B3LYP-D4 in C-PCM water, in PySCF, 4 runs (2 to 9 atoms): 7 to 62 s each on 4 vCPUs (AMD EPYC)."]}